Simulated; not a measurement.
{"series": "Ta(CH3O)5*, on the clean faces of conductors", "what_changes": "the face", "about": "These values are gathered from the members' own records, and the series may have further members that aren't given here. A pair of members is compared in the methods that have both. The methods disagree on it if two put it in opposite orders, each by more than any stated margin, and it's otherwise too close to tell if one is within that margin. Signs are counted likewise. A percentage is null where the mean size is within the margin. Agreement between methods doesn't show that they're right.", "quantities": [{"quantity": "the energy of Ta(CH3O)5(g) → Ta(CH3O)5*, in eV", "methods_and_checks": ["Plane-wave PAW DFT. rev-vdW-DF2 made the structures and vibrations, from starts that learned potentials proposed, and r²SCAN+rVV10, optB88-vdW and RPBE are single points on those structures. optB88-vdW is close kin to rev-vdW-DF2, so their agreement shows little, and RPBE has no dispersion, so it binds large fragments too weakly. A star marks what is adsorbed. Each fragment is alone in its cell on a clean face, where a film that grows is crowded and rough. Energies are electronic, with no zero-point energy unless they say so. Against 9 binding energies of H, O and small molecules on Ru, Rh and Ir, derived from measurements, the mean absolute error was 0.33 eV (29% of the mean size) in rev-vdW-DF2, 0.49 (43%) in r²SCAN+rVV10, 0.33 (29%) in optB88-vdW and 0.29 (25%) in RPBE. In rev-vdW-DF2, all of them were too strong. RPBE's error is mostly that of NH₃ and two alkanes, which it binds too weakly or not at all. In rev-vdW-DF2, 7 differences between them of over 0.2 eV (0.61 on average) were 25% off, and 100% had the right sign. So rev-vdW-DF2 missed our pass mark (0.2 eV and 25%, with differences under 50% off and 85% right in sign). Trends between faces are barely tested. No measured case had a halogen, a precursor or a large ligand, or was on Mo or a compound. In all 26 whole reactions that were checked against tabulated enthalpies (of metal halides, carbonyls and RuO₄), all four methods put the way from the gaseous precursor to the film too far uphill, by a mean 1.6 to 1.9 eV a molecule (47% to 57% of the mean size). Their spread doesn't show this error, and how it's shared among the steps is unknown."], "members": [{"member": "Al₃Ta(110)", "note": "In DFT 1 of its 4 starts didn't stay whole, and the lowest of those became Ta(CH3O)4* + CH3O*, so this minimum may be a high and short-lived one, whose energy is no guide to how strongly the face binds it.", "rev-vdW-DF2": -3.4, "r²SCAN+rVV10": -3.8, "optB88-vdW": -3.54, "RPBE": -1.38}, {"member": "TaSi₂(10-12)", "rev-vdW-DF2": -1.74, "r²SCAN+rVV10": -2.05, "optB88-vdW": -1.78, "RPBE": 0.84}, {"member": "ε-TaN(10-11)", "note": "In DFT 1 of its 5 starts didn't stay whole, and the lowest of those became Ta(CH3O)4* + CH3O*, so this minimum may be a high and short-lived one, whose energy is no guide to how strongly the face binds it.", "rev-vdW-DF2": -4.59, "r²SCAN+rVV10": -5.16, "optB88-vdW": -4.81, "RPBE": -2.05}], "agreement": {"margin": 0.05, "all methods but RPBE": {"on_each_member's_sign": {"agree": 3, "disagree": 0}, "on_each_pair's_order": {"agree": 3, "disagree": 0}}, "all methods": {"on_each_member's_sign": {"agree": 2, "disagree": 1}, "on_each_pair's_order": {"agree": 3, "disagree": 0}}, "r²SCAN+rVV10 against rev-vdW-DF2": {"on_each_member's_sign": {"agree": 3, "disagree": 0}, "on_each_pair's_order": {"agree": 3, "disagree": 0}, "mean_difference": -0.427, "mean_absolute_difference_as_percent_of_the_mean_size": 13.2, "mean_absolute_difference_in_changes_between_members_as_percent_of_their_mean_size": 9.1}, "optB88-vdW against rev-vdW-DF2": {"on_each_member's_sign": {"agree": 3, "disagree": 0}, "on_each_pair's_order": {"agree": 3, "disagree": 0}, "mean_difference": -0.133, "mean_absolute_difference_as_percent_of_the_mean_size": 4.1, "mean_absolute_difference_in_changes_between_members_as_percent_of_their_mean_size": 6.3}, "RPBE against rev-vdW-DF2": {"on_each_member's_sign": {"agree": 2, "disagree": 1}, "on_each_pair's_order": {"agree": 3, "disagree": 0}, "mean_difference": 2.38, "mean_absolute_difference_as_percent_of_the_mean_size": 73.4, "mean_absolute_difference_in_changes_between_members_as_percent_of_their_mean_size": 19.6}}}]}